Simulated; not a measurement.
{"formula": "ScTiAs", "space_group": "P4/nmm", "property": "relaxed structure and formation energy", "method": {"name": "r²SCAN", "program": "dft", "known_error": "On compounds other than oxides and halides in our tests, it missed measured formation enthalpies by 0.06 eV per atom and volumes by 1.6% on average. Its competing phases and elements may have used any of our builds. Put on one zero, their energies agreed within 0.13 meV per atom in nine of ten, but about one magnetic run in fifty ended in another state."}, "notes": ["A learned potential took the relaxation's first steps, and DFT finished it. No distortion of lower symmetry was looked for, except any that an order of spins or orbitals brings, so the crystal may be unstable against one.", "The hull is built from a list of measured and predicted phases of these elements, in the same method. Most of those were relaxed by a learned potential and then loosely by DFT, which in a few left the potential's cell as it was.", "In our tests the cohesive energies of 22 transition metals missed by 0.4 eV per atom on average, and a compound carries its elements' errors in proportion.", "The states at the Fermi level are averaged over about 0.1 eV.", "The formation energy is relative to hcp Sc (ferromagnetic in r²SCAN, unlike the real metal; the moments lower that metal by about 40 meV per Sc atom), ω-Ti (lower in r²SCAN than its usual form) and black As (not its usual form).", "Our list of phases has no other structure of this formula, so none was compared."], "caution": "Some of these results are doubtful; see the notes after them.", "values": {"formation_energy_eV_per_atom": -1.121, "energy_above_hull_meV_per_atom": 0, "cohesive_energy_eV_per_atom": 4.98, "band_gap_eV": 0.0, "states_at_fermi_level_per_eV_per_atom": 0.77, "unenhanced_sommerfeld_coefficient_mJ_per_K2_per_mol_of_atoms": 1.81, "density_g_per_cm3": 5.2, "volume_Å3_per_atom": 17.84, "magnetic_order": "antiferromagnetic", "kind_of_order_is_decided_in_this_method": false, "net_moment_μB_per_formula_unit": 0.0, "dimensions_of_bonding": 3, "is_polar": false, "nearest_neighbours_Å": {"Ti–As": 2.71, "Sc–As": 2.79}, "neighbours": {"Sc": "5 As (4 at 2.79 and 1 at 2.80 Å), 4 Ti at 3.22 Å and 4 Sc at 3.44 Å", "Ti": "4 As at 2.71 Å, 4 Ti at 2.71 Å and 4 Sc at 3.22 Å [TiAs₄ tetrahedron, angles 90 to 120°]", "As": "4 Ti at 2.71 Å and 5 Sc (4 at 2.79 and 1 at 2.80 Å)"}, "lowest_mixture_of_other_formulas": [{"formula": "Sc3As2", "space_group": "Pnma", "share_of_atoms": 0.556, "formation_energy_eV_per_atom": -1.324, "structure_is_from": "the Materials Project"}, {"formula": "Ti3As", "space_group": "P4_2/n", "share_of_atoms": 0.444, "formation_energy_eV_per_atom": -0.739, "structure_is_from": "the Materials Project"}], "energy_above_that_mixture_meV_per_atom": -58}, "structure": {"origin_choice": 2, "cell": {"a": 3.831, "c": 7.293}, "sites": [["Sc", "2c", 0.25, 0.25, 0.3542], ["Ti", "2a", 0.75, 0.25, 0], ["As", "2c", 0.25, 0.25, 0.7381]], "relaxed_in": "r²SCAN", "before_relaxation": {"source": "a calculated one from the Alexandria database", "space_group": "P4/nmm", "origin_choice": 2, "cell": {"a": 3.841, "c": 7.306}, "sites": [["Sc", "2c", 0.25, 0.25, 0.3541], ["Ti", "2a", 0.75, 0.25, 0], ["As", "2c", 0.25, 0.25, 0.7388]]}}, "notes_on_the_results": {"notes": ["Through its 5 As, Sc shares edges with 8 Sc and 4 Ti, and corners with 4 Sc (Sc–As–Sc 152°) and 12 Ti. Through its 4 As, Ti shares edges with 4 Sc and 4 Ti, and corners with 12 Sc and 4 Ti (Ti–As–Ti 90°).", "The relaxed crystal is itself among the listed phases, one from Alexandria.", "The magnetic order is undecided, since the lowest states are too close to rank with confidence. DFT often gives a metal weak moments that the real one lacks, so this one's may not be real."]}, "run_times": {"relaxation_and_ground_state": ["The learned potential PET-MAD, first guess at the structure, which DFT may not use (6 atoms): 12 s on 4 vCPUs (AMD EPYC).", "r²SCAN single point, 11 runs: from 7 s (6 atoms, 400 k-points, light settings) to 38 s (12 atoms, 200 k-points, spin-polarised, light settings) on 4 vCPUs (AMD EPYC), summing to 2.9 min.", "r²SCAN single point, 8 runs (spin-polarised): from 12 s (12 atoms, 250 k-points, light settings) to 28 s (12 atoms, 200 k-points, light settings) on 16 vCPUs, summing to 2.5 min.", "r²SCAN relaxation (6 atoms, 384 k-points, spin-polarised, 5 steps): 18 s on 4 vCPUs (Intel Xeon 6975P-C).", "r²SCAN relaxation, 3 runs (4 steps): from 10 s (6 atoms, 800 k-points, spin-polarised) to 24 s (12 atoms, 200 k-points, spin-polarised) on 16 vCPUs (AMD EPYC), summing to 44 s.", "r²SCAN single point with band energies (12 atoms, 400 k-points, bands at 306 k-points, spin-polarised): 42 s on 16 vCPUs (AMD EPYC).", "Together these used 77 vCPU-minutes."]}}